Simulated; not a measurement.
{"compound": "Zn(phen)(acac)2", "formula": "C22H22N2O4Zn", "g_per_mol": 443.8, "ligands_with_charges_guessed_from_their_bond_lengths": {"phen": "c1cnc2c(c1)ccc1cccnc12, bound by 2 N", "acac": "CC(=O)C=C(C)[O-], bound by 2 O"}, "crystal": "The start is a measured structure (at 110 K, Brahma et al., 2008, doi:10.1107/S0108270108003818; COD 2016494). As it's used here, it's in Pbcn and is made of molecules, with 4 C22H22N2O4Zn in a primitive cell.", "method": "Plane-wave PAW DFT in VASP 6.6.1, at 520 eV, without spin–orbit coupling. rev-vdW-DF2 relaxed the crystal, with its cell and in its starting symmetry unless a mode at Γ proved clearly unstable, and the free molecule. r²SCAN-D4, r²SCAN+rVV10 and, in all but the dearest crystals, PBE0-D4 are single points on those structures. The compound is taken to stay this crystal and to evaporate whole: melting, other crystal forms, the loss of a ligand and decomposition weren't calculated, so a value doesn't show that it can be sublimed. Each molecule is in a cube that keeps it over 9 Å from its images, with a dipole correction. The crystal's k-mesh is 2×2×1 for its energies, in a primitive cell of 10.1×12.4×15.7 Å, and repeats over at least 10.5 Å for its relaxation. PBE0's exact exchange is cut off at 7 Å in both phases. No larger or smaller molecule was tried in the vapour. Its vibrations weren't calculated, so it has no vapour pressure, and the crystal's stability is untested.", "known_errors": ["In a check against measurements, rev-vdW-DF2 met our marks for enthalpies and temperatures, but missed our mark for changes between like compounds. They're mostly halides, carbonyls, cyclopentadienyls and β-diketonates, with no amide or alkoxide. Some vibrations, single points and gases' shapes were redone after its first scores.", "On 69 measured crystals the enthalpy's mean error was 13% in rev-vdW-DF2, 13% in r²SCAN-D4, 19% in r²SCAN+rVV10 and 11% in PBE0-D4, with biases of +8%, +3%, +17% and +3%. Part of that is the measurements', as two of one compound differ by 13% on average, in the 39 that have several. In rev-vdW-DF2 the change between 92 like pairs was off by 14 kJ/mol (81% of its mean size), with the right sign in 40 of the 53 changes of 10 kJ/mol or more.", "On 29, the kelvins at which a measured pressure is reached were off by 8%, 12%, 8% and 12%, in that order of methods, and the pressures by a mean 1.0, 1.6, 1.0 and 1.7 powers of ten. For the 16 metal-organics, hypothetical packings included, log10 of the calculated pressure over the measured one averaged +1.2, +1.9, +0.1 and +2.4, and 9 M(acac)3's entropies of sublimation were 12 to 20% too high, which r²SCAN+rVV10's high enthalpies offset.", "Hypothetical packings were off by 24% in 25 enthalpies and 15% in 6 temperatures, in rev-vdW-DF2. The worst temperature, ZrBr4's, was off by -44%.", "A second DFT program, our DFT code, repeated 44 early crystals' static energies on the same structures. It differed by a mean 1.5% in r²SCAN+rVV10, but was always lower in rev-vdW-DF2: by 4 to 7% for compounds with carbon, and by up to 18% for halides.", "In small crystals, 680 eV (six tested) or finer grids (five) moved the static energies by 0.6% at most. Another 3 Å on the least vacuum and the mesh's least repeat (eleven) moved them by up to 0.3%, or 2% in SbI3. A larger cell for the vibrations moved six crystals' entropies by up to 1.6%, and their lowest optical modes by up to 7%, but in 39 whose first cell had forces of over 0.04 eV/Å it moved the entropy by up to 6%, and in 17 of those a low mode by 10 to 58%. ", "For a random 30 early molecules of over 35 atoms, a longer search of the gas's shapes, from another seed, gained at most 0.6 kJ/mol (0.3% of the static energy). "], "spin": {"net_unpaired_electrons": "0", "about": "No other spin of the crystal's own molecule was calculated."}, "sublimation": [{"change": "Zn(phen)(acac)2, crystal → Zn(phen)(acac)2, gas", "static_energy_kJ_per_mol": {"rev-vdW-DF2": 193.8, "r²SCAN-D4": 186.6, "r²SCAN+rVV10": 204.4, "PBE0-D4": 182.7, "range": "21.7 kJ/mol, 11% of their mean size"}, "enthalpy_at_298_K_kJ_per_mol_guessed_as_2RT_less": {"rev-vdW-DF2": 188.8, "r²SCAN-D4": 181.7, "r²SCAN+rVV10": 199.5, "PBE0-D4": 177.8, "range": "21.7 kJ/mol, 12% of their mean size"}}], "parts_of_the_first_static_energy_kJ_per_mol": {"parting_the_rigid_molecules_in_rev-vdW-DF2": 210.1, "their_relaxing_in_the_gas_in_rev-vdW-DF2": -16.3, "the_D4_term_of_r²SCAN-D4": 101.3, "the_D4_term_of_PBE0-D4": 169.6}, "in_rev-vdW-DF2": {"mean_bonds_Å": {"measured": {"Zn–O": 2.065, "Zn–N": 2.196}, "relaxed_crystal": {"Zn–O": 2.087, "Zn–N": 2.194}, "gas": {"Zn–O": 2.071, "Zn–N": 2.199}}, "crystal": {"density_g_per_cm3": 1.498, "short_contacts_between_molecules_Å": {"H···H": 2.09, "O···H": 2.4, "C···H": 2.77, "Zn···C": 4.14}, "space_group": "Pbcn", "hall_symbol": "-P 2n 2ab", "cell_Å_and_degrees": [15.669, 10.118, 12.412, 90.0, 90.0, 90.0], "fractional_sites": "Zn 0.0000 0.9815 0.7500; O 0.0507 0.8481 0.6414; O 0.1204 0.9866 0.8258; N 0.0361 0.1516 0.6503; C 0.0195 0.5137 0.7007; C 0.0795 0.3862 0.5450; C 0.0945 0.2653 0.4975; C 0.1983 0.8789 0.6848; C 0.0400 0.3921 0.6474; C 0.0713 0.1492 0.5530; C 0.0198 0.2699 0.6976; C 0.1303 0.8327 0.6207; C 0.1905 0.9530 0.7807; C 0.1510 0.7628 0.5163; C 0.2715 0.0004 0.8348; H 0.0346 0.6077 0.6616; H 0.0966 0.4779 0.5039; H 0.1220 0.2567 0.4170; H 0.2629 0.8572 0.6569; H 0.0811 0.0527 0.5156; H 0.1041 0.6839 0.5017; H 0.2160 0.7220 0.5152; H 0.1443 0.8339 0.4490; H 0.2855 0.1018 0.8065; H 0.3268 0.9378 0.8155; H 0.2620 0.0046 0.9226"}, "gas": {"Zn(phen)(acac)2": {"search": "The learned potential OrbMol-v2 relaxed 16 shaken starts, with any groups turned, and no other isomer tried. DFT relaxed the shape that it has in the crystal's start, and the potential's lowest. The first ended lower, by 0.4 kJ/mol.", "ligand_atoms_at_bonding_distance": "Zn has 2 N and 4 O", "dipole_D": 6.39, "structure_Å": "Zn -0.138 0.540 0.266; O -1.582 1.937 -0.225; O -1.531 -0.400 1.481; O 0.709 1.475 1.905; O 1.249 1.502 -0.938; N -0.632 -0.718 -1.469; N 1.133 -1.239 0.505; C 0.624 -4.041 -2.558; C 1.512 -4.308 -1.553; C -1.062 -2.490 -3.581; C 2.619 -3.598 0.583; C -1.745 -1.290 -3.509; C 2.751 -2.642 1.573; C -2.948 1.517 1.695; C 1.733 3.233 0.644; C -0.131 -2.824 -2.572; C 1.718 -3.380 -0.482; C -1.500 -0.424 -2.426; C 1.983 -1.464 1.497; C 0.047 -1.883 -1.525; C 0.988 -2.164 -0.467; C -2.507 2.276 0.594; C -2.468 0.242 2.064; C 1.252 2.632 1.823; C 1.729 2.647 -0.641; C -3.166 3.611 0.314; C -3.100 -0.458 3.249; C 1.376 3.386 3.131; C 2.343 3.417 -1.792; H 0.476 -4.757 -3.370; H 2.082 -5.241 -1.552; H -1.231 -3.184 -4.408; H 3.202 -4.522 0.614; H -2.468 -1.006 -4.275; H 3.438 -2.786 2.408; H -3.751 1.940 2.301; H 2.173 4.226 0.735; H -2.014 0.536 -2.320; H 2.050 -0.675 2.252; H -2.401 4.403 0.366; H -3.977 3.843 1.016; H -3.561 3.615 -0.714; H -3.422 -1.466 2.947; H -3.956 0.091 3.664; H -2.338 -0.584 4.035; H 0.368 3.545 3.548; H 1.880 4.355 3.020; H 1.928 2.769 3.857; H 3.085 2.782 -2.299; H 2.819 4.354 -1.475; H 1.555 3.643 -2.528"}}}, "run_times": ["r²SCAN single point on a molecule, to choose its spin, in VASP (51 atoms): 104 s on 16 vCPUs (AMD EPYC).", "rev-vdW-DF2 relaxation of a crystal and its cell in VASP (204 atoms): 1,469 s on 32 vCPUs (AMD EPYC).", "single points on a crystal, up to r²SCAN+rVV10, in VASP (204 atoms): 735 s on 32 vCPUs (AMD EPYC).", "single points on a crystal, up to PBE0, in VASP (204 atoms): 7,145 s on 32 vCPUs (Intel Xeon).", "rev-vdW-DF2 single point on a molecule in its crystal's shape, in VASP (51 atoms): 215 s on 16 vCPUs (Intel Xeon).", "a search of a molecule's shapes, with the learned potential OrbMol-v2 (51 atoms): 74 s on 8 vCPUs (Intel Xeon).", "rev-vdW-DF2 relaxation of a molecule in VASP, 2 runs (51 atoms): 881 to 2,244 s each on 16 vCPUs (AMD EPYC).", "single points on a molecule, up to r²SCAN+rVV10, in VASP (51 atoms): 650 s on 16 vCPUs (AMD EPYC).", "single points on a molecule, up to PBE0, in VASP (51 atoms): 1,027 s on 16 vCPUs (AMD EPYC)."]}